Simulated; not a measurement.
{"subject": "a clean grain boundary", "material": "Sn (β-tin)", "boundary": "(111)[1-10] symmetric tilt boundary", "method": "Plane-wave PAW DFT in our DFT code, at 0 K, without vibrations or spin–orbit coupling. The cell is a periodic bicrystal of 48 atoms, with two equivalent boundaries about 15 Å apart. r²SCAN relaxed its atoms (to 0.01 eV/Å, from a shaken start in place of the program's test for saddles) and its third vector, with the other two held at r²SCAN's bulk lattice. The boundary's energy is the bicrystal's excess over the perfect crystal, on the same k-points in the plane. The work of separation is the energy to part one boundary into two faces in the same repeat, so it has no plastic work and no larger reconstruction. The faces are as the cut leaves them, and may keep part of the boundary. r²SCAN relaxed the faces on a coarser mesh, and their energy is on the bicrystal's. The values in PBEsol and RPBE are single points on r²SCAN's structures, scaled evenly to each method's own bulk volume. The bicrystal's mesh has 90 k-points, a Gaussian smearing of 0.15 eV is extrapolated to none, and the smooth cutoff's middle is 450 eV in r²SCAN, 450 eV in PBEsol and 450 eV in RPBE. The search for lower electronic states was on for these energies.", "search": "Potentials only proposed the structures. 16,366 trials, many with annealing, varied the grains' slide and the boundary's number of atoms, in repeats of up to 2 coincidence cells. Most ran on the learned potential NEP89, and the learned potential PET-MAD ranked the best. The first two searches, which were independent, ended on the same energy. r²SCAN relaxed 4 candidates, and this is the lowest that ended soundly, or the simplest within 0.003 J/m² plus 0.7% of it. The cut is the weakest that the potential found among 26 flat and wavy ones, with the two weakest compared in r²SCAN.", "lab_check": "This sort missed its lab check, of clean boundaries in metals. The median of three of our higher-energy boundaries stood for a polycrystal. The energies were measured hot, and ours are at 0 K. Works of separation are unchecked.", "our_tests": "These are of samples from all our crystals. Of 62 boundaries searched again, about three times as long and from other seeds, 4 fell by 3 to 5% in energy and no other by over 1%. In 30, grains 1.7 times as thick changed the energy by 1.3% on average (at most 6.5%), and the excess volume by 0.03 Å (10% of its mean). Relaxing 13 again, with no symmetry and the program's own tolerances and test for saddles, left 12 within 0.5%, while one grain of the other transformed. On six, VASP's r²SCAN was within 3% of our DFT code's in the work of separation, and in the energy within 4%, or 0.003 J/m² for a twin of 0.02.", "doubts": ["In our r²SCAN single points α-tin lies about 0.12 eV an atom below β-tin, and the simple hexagonal form only 0.006 above, so open or wide cores may be favoured."], "geometry": {"relation": "The upper grain is the lower one turned by 180° about the boundary's normal.", "disorientation_deg": 75, "lower_grain's_directions": {"x": "[1-10]", "y": "[11-2]"}, "r²SCAN_lattice_constants_A": [5.883, 5.883, 3.189], "in_series": ["symmetric tilt about [1-10], at 75° (the tilt angle, which is 0° on (001))", "twins by 180° about the boundary's normal"]}, "boundary_energy_J_m2": {"r²SCAN": 0.254, "PBEsol": 0.25, "RPBE": 0.153}, "work_of_separation_J_m2": {"r²SCAN": 0.74, "PBEsol": 1.12, "RPBE": 0.52}, "agreement": "The methods agree on the sign of the boundary's energy, and span 40% of r²SCAN's value. The methods agree on the sign of the work of separation, and span 81% of r²SCAN's value.", "r²SCAN_plain_faces": {"about": "r²SCAN relaxed the perfect crystal's slab, 14 Å thick or more and in its smallest repeat, at the flat cut on this plane that the potential found weakest. Where the grains' planes differ, it's the mean of their two slabs. The work to those faces is the work of that cleaving less the boundary's energy. ", "work_of_cleaving_the_perfect_crystal_J_m2": 1.05, "work_of_separation_to_those_faces_J_m2": 0.79}, "r²SCAN_form": {"about": "A bond joins atoms within 4.12 Å. An atom is disturbed if its nearest shells, of twelve or more atoms, lie, as a root mean square, over a tenth of the shortest bond from their places in either grain. A hole's radius is the distance from its middle to the nearest nucleus. Counts are for one boundary.", "excess_volume_A3_per_A2": 0.18, "repeat_in_coincidence_cells": 1, "repeat's_area_A2": 43.6, "the_boundary's_plane_is": "no mirror or glide plane", "disturbed_atoms_per_nm2": 25.2, "net_bonds_missing_per_nm2": 2.3, "bonds_cut_in_separation_per_nm2": 41.3, "shortest_distances_A": {"bicrystal": {"Sn–Sn": 2.95}, "bulk": {"Sn–Sn": 3.05}}, "roomiest_hole's_radius_A": {"bicrystal": 2.65, "bulk": 2.27}}, "r²SCAN_sites": {"about": "The 12 most disturbed of the boundary's unlike sites, and then the bulk's.", "columns": ["element", "height_over_the_boundary_A", "in_each_repeat", "bonds", "shortest_bond_A", "mean_bond_A", "voronoi_volume_A3", "bader_charge_e"], "rows": [["Sn", 0.12, 1, 10, 2.99, 3.39, 29.4, -0.01], ["Sn", -0.61, 1, 11, 3.08, 3.46, 28.9, 0.04], ["Sn", 0.77, 1, 11, 3.03, 3.41, 27.7, -0.02], ["Sn", -1.29, 1, 10, 3.0, 3.4, 28.9, -0.02], ["Sn", -2.19, 1, 9, 3.01, 3.28, 27.6, -0.01], ["Sn", 1.4, 1, 9, 2.95, 3.41, 29.7, -0.01], ["Sn", 1.99, 1, 9, 2.95, 3.32, 27.5, -0.04], ["Sn", -2.54, 1, 10, 2.97, 3.39, 28.6, 0.02], ["Sn", 2.76, 1, 10, 2.98, 3.35, 27.4, 0.03], ["Sn", -3.13, 1, 9, 2.97, 3.34, 27.9, -0.01], ["Sn", 3.18, 1, 10, 2.98, 3.38, 27.5, -0.01], ["Sn", -3.82, 1, 10, 3.01, 3.39, 27.6, 0.0], ["Sn", "bulk", null, 10, 3.05, 3.37, 27.6, 0.0]]}, "r²SCAN_other_forms": [{"repeat_in_coincidence_cells": 1, "boundary_energy_J_m2": 0.26, "excess_volume_A3_per_A2": 0.13}], "r²SCAN_structure": {"about": "The relaxed bicrystal, in Cartesian Å. One boundary lies at z = 15.36, and the other at about 0.", "cell": [[4.16, -5.242, 0.0], [4.16, 5.242, 0.0], [0.0, 0.0, 30.73]], "atoms": ["Sn 4.60 0.45 0.12", "Sn 2.78 -2.76 0.77", "Sn 0.72 -0.63 1.40", "Sn 2.56 1.60 1.99", "Sn 4.78 -1.45 2.76", "Sn 6.89 0.62 3.18", "Sn 4.75 2.70 3.87", "Sn 2.62 -0.36 4.62", "Sn 4.70 -3.49 5.20", "Sn 6.82 -1.35 5.78", "Sn 4.74 0.74 6.49", "Sn 2.62 -2.33 7.09", "Sn 0.53 -0.18 7.74", "Sn 2.62 1.97 8.28", "Sn 4.72 -1.16 8.97", "Sn 6.79 0.95 9.67", "Sn 4.71 3.11 10.24", "Sn 2.64 0.07 10.81", "Sn 4.75 -3.11 11.55", "Sn 6.84 -1.03 12.23", "Sn 4.72 0.97 12.83", "Sn 2.45 -1.95 13.18", "Sn 0.55 0.32 14.07", "Sn 2.71 2.40 14.75", "Sn 3.72 -0.45 15.48", "Sn 5.54 2.76 16.13", "Sn 7.60 0.63 16.77", "Sn 5.76 -1.60 17.35", "Sn 3.54 1.45 18.12", "Sn 1.43 -0.62 18.55", "Sn 3.57 -2.70 19.24", "Sn 5.70 0.36 19.98", "Sn 3.62 3.49 20.56", "Sn 1.50 1.35 21.14", "Sn 3.58 -0.74 21.86", "Sn 5.70 2.33 22.46", "Sn 7.79 0.18 23.11", "Sn 5.70 -1.97 23.65", "Sn 3.60 1.16 24.33", "Sn 1.53 -0.95 25.04", "Sn 3.61 -3.11 25.61", "Sn 5.68 -0.07 26.17", "Sn 3.57 3.11 26.91", "Sn 1.48 1.03 27.60", "Sn 3.60 -0.97 28.19", "Sn 5.87 1.95 28.54", "Sn 7.78 -0.32 29.44", "Sn 5.61 -2.40 30.12"]}, "run_times": ["search for the boundary's low forms, on the learned potential NEP89 (in LAMMPS) and the learned potential PET-MAD, 4 runs: 746 to 1,008 s each on 16 vCPUs (AMD EPYC, Intel Xeon).", "r²SCAN relaxation of the bulk, in our DFT code (2 atoms): 117 s on 16 vCPUs (AMD EPYC).", "r²SCAN relaxation of one form of the boundary, with single points of it and of the perfect crystal, in our DFT code, 4 runs (44 to 48 atoms): 175 to 407 s each on 16 vCPUs (AMD EPYC, Intel Xeon).", "r²SCAN single points of the bicrystal and the perfect crystal, in our DFT code, 2 runs (44 to 48 atoms): 127 to 423 s each on 16 vCPUs (AMD EPYC, Intel Xeon).", "search for the weakest cut, on the learned potential PET-MAD (48 atoms): 43 s on 16 vCPUs (AMD EPYC).", "r²SCAN relaxation and single point of the cleaved cell, in our DFT code, 3 runs (24 to 48 atoms): 139 to 1,089 s each on 16 vCPUs (Intel Xeon).", "PBEsol relaxation of the bulk, in our DFT code (2 atoms): 77 s on 16 vCPUs (AMD EPYC).", "PBEsol single points of the bicrystal and the perfect crystal, in our DFT code (48 atoms): 353 s on 16 vCPUs (Intel Xeon).", "PBEsol single point of the cleaved cell, in our DFT code (48 atoms): 128 s on 16 vCPUs (AMD EPYC).", "RPBE relaxation of the bulk, in our DFT code (2 atoms): 103 s on 16 vCPUs (AMD EPYC).", "RPBE single points of the bicrystal and the perfect crystal, in our DFT code (48 atoms): 362 s on 16 vCPUs (Intel Xeon).", "RPBE single point of the cleaved cell, in our DFT code (48 atoms): 269 s on 16 vCPUs (Intel Xeon).", "search for the perfect crystal's weakest flat cut, on the learned potential PET-MAD (24 atoms): 24 s on 8 vCPUs (AMD EPYC)."]}